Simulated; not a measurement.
{"formula": "SnF2", "space_group": "P4_12_12", "property": "electronic permittivity and Born charges", "method": {"name": "HSE06 perturbation theory, with the ions held, on the structure from r²SCAN", "program": "dft", "known_error": "In our tests of HSE06 on 19 crystals without moments, the electronic permittivity was typically 2% from the measured one, and at worst 35% too low."}, "notes": ["The indices and the reflectance, at normal incidence, hold well below the gap and above the vibrations, and the polarisability is by Clausius and Mossotti's relation. A single permittivity is a mean over directions, and the single index and the reflectance follow from the mean electronic permittivity. The principal indices are listed lowest first, and the birefringence is their spread.", "Tensors have x along a and y in the plane of a and b, and a Born tensor is that of the atom at its site's listed position, with a row for each direction of the field.", "The structure's stability wasn't tested in HSE06.", "The values leave out spin–orbit coupling.", "The remaining notes are on the crystal's structure and ground state.", "A real form can lie above another if it is made at high pressure or temperature. DFT can also misrank two forms, as r²SCAN puts rutile above anatase, and hcp Co above bcc.", "The gap of a halide in r²SCAN is typically 25 to 35% too narrow, by our tests."], "values": {"electronic_permittivity": 3.13, "refractive_index": 1.77, "principal_refractive_indices": [1.765, 1.765, 1.776], "birefringence": 0.011, "reflectance_below_the_gap": 0.077, "electronic_polarisability_Å3_per_formula_unit": 5.44, "electronic_permittivity_tensor": [[3.12, 0, 0], [0, 3.12, 0], [0, 0, 3.15]], "born_charges_e": [{"site": "Sn", "mean": 3.0, "tensor": [[3.1, -0.3, -0.14], [-0.3, 3.1, 0.14], [-0.24, 0.24, 2.81]]}, {"site": "F", "mean": -1.5, "tensor": [[-1.58, -0.66, -0.51], [-0.88, -1.51, -0.71], [-0.76, -0.8, -1.41]]}]}, "structure": {"cell": {"a": 5.056, "c": 8.594}, "sites": [["Sn", "4a", 0.0024, 0.0024, 0], ["F", "8b", 0.1349, 0.2789, 0.6569]], "relaxed_in": "r²SCAN", "starting_structure": "a calculated one from the Materials Project"}, "ground_state": {"method": "r²SCAN", "program": "dft", "energy_above_hull_meV_per_atom": 8, "magnetic_order": "none"}, "notes_on_the_results": {"notes": ["The remaining notes are on the crystal's structure and ground state.", "The crystal lies 8 meV per atom above another structure of this formula, one from our own calculations in space group Pbcn."]}, "run_times": {"this_property": ["HSE06 single point (12 atoms, 18 k-points): 9 s on 16 vCPUs (AMD EPYC).", "HSE06 DFPT permittivity and Born charges with their ground state (12 atoms, 18 k-points, further k-points of its own for the field's response): 46 s on 16 vCPUs (AMD EPYC).", "Together these used 15 vCPU-minutes."]}}